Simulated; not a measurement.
{"formula": "ZnPbP14", "space_group": "Pnma", "property": "spin–orbit splittings at the band edges", "method": {"name": "r²SCAN with spin–orbit coupling", "program": "dft", "known_error": "In our tests on 11 semiconductors with no atom heavier than tellurium, r²SCAN's split-off energies were typically 5% under the measured ones (in Carrier and Wei, arXiv:cond-mat/0403409), while its gaps are usually too narrow, and its spin splittings have had only one test against measurement (Sakano et al., arXiv:1205.3005)."}, "notes": ["The bands, and so the gap, were made self-consistent with spin–orbit coupling, with no atom moved.", "The crystal has an inversion, which with time reversal keeps every level twofold, so no band's spins are split.", "Coordinates of k are in the reciprocal axes of the conventional cell."], "caution": "The crystal's structure or ground state is in some doubt; see the notes after the results.", "structure": {"cell": {"a": 12.962, "b": 9.836, "c": 10.756}, "sites": [["Zn", "4c", 0.1738, 0.25, -0.0058], ["Pb", "4c", 0.32, 0.25, 0.5869], ["P", "4c", 0.0277, 0.25, 0.8465], ["P", "4c", 0.0932, 0.25, 0.3944], ["P", "4c", 0.3168, 0.25, 0.8489], ["P", "4c", 0.4504, 0.25, 0.2229], ["P", "8d", 0.024, 0.5779, 0.8515], ["P", "8d", 0.0575, 0.0832, 0.7144], ["P", "8d", 0.0864, 0.5778, 0.4097], ["P", "8d", 0.143, 0.055, 0.1248], ["P", "8d", 0.185, 0.079, 0.3208]], "relaxed_in": "r²SCAN", "starting_structure": "a calculated one from the Materials Project"}, "values": {"r²SCAN_gap_without_the_coupling_eV": 1.46, "r²SCAN_gap_with_the_coupling_eV": 1.46, "valence_top_at": "Γ", "conduction_bottom_at": "near k = (0.29, 0.15, 0.31)", "valence_spin_splitting_meV": 0, "valence_spin_splitting_coefficient_α_eV_Å": 0, "conduction_spin_splitting_meV": 0, "conduction_spin_splitting_coefficient_α_eV_Å": 0}, "ground_state": {"method": "r²SCAN", "program": "dft", "energy_above_hull_meV_per_atom": 0, "magnetic_order": "none"}, "notes_on_the_results": {"notes": ["Without the coupling, neither edge is a threefold level that lies clear of the other bands, so no split-off energy is given.", "The remaining notes are on the crystal's structure and ground state.", "Learned potentials relaxed some other structures of this formula and put them higher, and DFT didn't calculate them, so one may still be lower.", "Spin–orbit coupling narrows the gap in r²SCAN little, if at all. In our tests on such compounds of Pb, Bi or Po, that gap was typically 20 to 30% narrower than HSE06's, which may itself be too wide."]}, "run_times": {"this_property": ["r²SCAN+SOC single point with band energies (64 atoms, 8 k-points, with a search for the band edges over many further k-points): 58 s on 16 vCPUs (AMD EPYC)."]}}